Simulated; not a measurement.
{"material": "amorphous Sn₆₅Zn₂₅Ga₁₀ oxide", "nominal_atomic_percent": {"Ga": 3.7, "O": 62.96, "Sn": 24.07, "Zn": 9.26}, "how_its_cells_were_made": "The learned potential PET-MAD-S 1.6 cooled 6 melts of about 100 atoms (starting temperature 3300 to 3600 K) at 72 to 79 K/ps, with its pressure corrected to DFT's, to 45% of their starting temperature, and then to 300 K in a few ps. VASP, in r²SCAN+rVV10 without spin, then relaxed each glass's atoms and volume at 0 K. Springs kept the hot anions from pairing. So fast a quench leaves more disorder than a real glass has, and the composition may really crystallise or unmix.", "cell": "Number 3 of 6. One cell's values scatter about the glass's.", "atoms_in_the_cell": {"Ga": 4, "O": 63, "Sn": 24, "Zn": 9}, "structure": {"method": "A learned potential's quench, last relaxed in r²SCAN+rVV10 by our DFT code.", "cubic_cell_side_angstrom": 10.791, "positions_angstrom": {"Ga": [[2.79, 5.62, 0.18], [6.66, 5.16, 8.37], [10.06, 8.92, 9.13], [10.77, 1.77, 7.3]], "O": [[4.11, 4.25, 1.11], [7.72, 5.14, 4.28], [3.44, 9.53, 2.26], [9.49, 3.45, 1.66], [6.45, 2.81, 4.24], [1.55, 2.06, 2.89], [10.04, 5.48, 10.26], [1.4, 6.64, 0.95], [6.36, 6.19, 10.13], [7.33, 3.79, 6.98], [3.8, 9.44, 10.33], [10.6, 1.69, 10.44], [8.7, 9.51, 8.03], [4.48, 3.12, 6.55], [3.37, 7.07, 3.13], [0.63, 4.96, 3.11], [3.25, 6.61, 9.42], [2.9, 3.05, 8.67], [0.73, 9.52, 10.03], [10.19, 7.32, 3.85], [4.24, 6.85, 0.89], [6.05, 10.17, 2.05], [1.55, 7.32, 5.78], [3.94, 0.35, 8.01], [9.52, 3.03, 4.39], [9.09, 1.24, 6.85], [6.62, 4.62, 1.76], [4.6, 7.96, 5.26], [4.14, 1.41, 2.49], [6.21, 7.29, 2.89], [4.97, 1.73, 10.5], [9.36, 0.23, 1.6], [6.48, 8.99, 10.49], [9.04, 8.34, 10.61], [2.12, 10.79, 5.14], [7.87, 0.3, 10.27], [7.79, 3.19, 10.15], [8.3, 6.05, 8.54], [6.05, 5.91, 6.78], [5.64, 8.34, 8.25], [1.62, 4.06, 0.35], [4.86, 10.49, 4.5], [7.98, 7.76, 5.4], [7.11, 2.06, 1.82], [10.12, 9.55, 5.39], [7.8, 0.36, 4.2], [0.98, 9.89, 2.42], [2.3, 4.46, 4.97], [6.51, 1.22, 8.13], [1.34, 5.19, 8.09], [9.88, 3.32, 8.03], [10.76, 7.53, 7.98], [1.17, 0.89, 8.28], [2.61, 8.98, 7.71], [6.63, 9.86, 6.58], [4.76, 5.15, 4.25], [8.88, 6.1, 1.69], [8.42, 8.78, 2.64], [1.04, 2.71, 6.12], [2.37, 0.9, 0.16], [9.98, 5.61, 6.27], [5.48, 3.95, 9.14], [3.47, 5.84, 6.84]], "Sn": [[5.9, 4.2, 5.59], [6.85, 10.1, 8.73], [5.0, 5.71, 2.34], [2.4, 10.38, 9.18], [0.03, 5.09, 1.29], [4.92, 8.8, 3.37], [10.32, 7.55, 5.8], [3.11, 6.33, 4.92], [8.86, 1.87, 0.47], [4.72, 2.14, 8.44], [8.01, 3.55, 3.03], [8.29, 6.5, 10.59], [2.12, 7.09, 7.8], [6.05, 0.96, 3.42], [2.51, 0.29, 3.3], [0.74, 3.35, 4.19], [8.24, 6.98, 3.46], [7.85, 9.75, 1.03], [4.89, 7.77, 10.03], [5.96, 3.35, 0.29], [2.56, 3.94, 6.92], [8.42, 10.43, 5.91], [6.23, 7.86, 6.4], [10.16, 5.28, 8.26]], "Zn": [[10.13, 9.46, 3.32], [8.06, 2.39, 8.24], [1.43, 2.43, 9.82], [3.49, 10.29, 6.3], [2.0, 8.18, 1.87], [0.46, 0.1, 0.71], [2.83, 2.67, 1.41], [8.92, 4.07, 5.88], [4.33, 0.12, 0.77]]}}, "density": {"method": "The volume that VASP's r²SCAN+rVV10 gave after the learned potential's quench.", "known_error": "It was 4% from the measured density (root mean square) in 45 oxide glasses and dense films.", "g_per_cm3": 6.24}, "thermal_conductivity": {"method": "Calculated by the harmonic theory of Allen and Feldman, in r²SCAN+rVV10 without spin, by our plane-wave PAW DFT code. That relaxed the cell's atoms again at its volume, to 0.003 eV/Å, and found its force constants by perturbation theory, at 500 eV and Γ. They were interpolated to 4×4×4 wavevectors, with the long-ranged forces of the Born charges. A mode's diffusivity sums its couplings to the others by the heat flux, and we gave that sum's delta function a Gaussian's standard deviation of 1 meV, which is four spacings of the lower half of the modes. The modes have Bose–Einstein statistics, and the structure is frozen at every temperature. Anharmonicity, the long free paths of sound waves, any electrons' heat and a film's interfaces are left out.", "known_error": "It usually reads low, and it failed its check on films. For about 55 bulk oxide glasses at room temperature, it gave a median 0.8 of the measured value, and 0.65 to 1.1 for eight in ten. About a quarter of those were measured as diffusivities, which we multiplied by our own heat capacities. For 19 oxide and nitride films the median was 0.8 too, but that range was 0.5 to 1.6, and it predicted the changes between one laboratory's films no better than assuming none. In–Zn and In–Ga–Zn oxides read 0.45 to 0.75, and no oxide of Hf or Zr could be checked. Other temperatures are nearly unchecked, and the cold values can be much lower still, as Si₃N₄'s was at 100 K.", "at_300_k_w_per_m_k": 0.826, "along_x_y_and_z_at_300_k_w_per_m_k": [0.867, 0.796, 0.816], "by_temperature_w_per_m_k": {"100 K": 0.457, "150 K": 0.607, "200 K": 0.709, "250 K": 0.778, "300 K": 0.826, "400 K": 0.885, "500 K": 0.917, "600 K": 0.936}}, "dielectric_response": {"method": "Perturbation theory in r²SCAN+rVV10 by our DFT code, on a shifted 2×2×2 mesh, with the ions' part from the harmonic modes at Γ. One soft mode can dominate that part in a cell.", "known_error": "These weren't themselves checked against measurements. In 356 oxide cells both constants were a median 2% above those of a method in VASP, whose static constant erred by about 25% against measured oxides. That one was 1.6 to 1.8 times too high for five of nine films with much La or Zr, and only 0.4 to 0.6 of the four highest measured constants, those of Nb₂O₅, SrTa₂O₆, LaLuO₃ and a bismuth borate.", "electronic_dielectric_constant": 4.18, "static_dielectric_constant": 25.6, "mean_born_charges_e": {"Ga": 3.03, "O": -2.05, "Sn": 4.04, "Zn": 2.26}}, "run_times": ["r²SCAN+rVV10 relaxation, perturbation theory with a field and Allen–Feldman sums in our DFT code (100 atoms): 710 s on 16 vCPUs (AMD EPYC)."]}